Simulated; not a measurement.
{"formula": "MgAgAu6", "space_group": "P-6m2", "property": "Bader charges", "method": {"name": "r²SCAN, with Bader's analysis of the density", "program": "our DFT code", "known_error": "In our tests on over 100 crystals, our DFT code's and VASP's mean charges of an element differed by 0.01 e in the median, and by about 0.3 e at most, in perchlorates, where our DFT code's match a calculation with all the electrons."}, "notes": ["A Bader charge is not an oxidation state: in a salt it's usually smaller, and in an alloy it also counts how the atoms share the space.", "Our own script averages the atoms' charges, and gives any maximum of the density on a bond between two like atoms of a non-metal or metalloid to those atoms.", "Electrons between the atoms, as in an electride, count as an atom's unless the density has a maximum there.", "The values leave out spin–orbit coupling."], "structure": {"cell": {"a": 5.78, "c": 4.811}, "sites": [["Mg", "1a", 0, 0, 0], ["Ag", "1d", "1/3", "2/3", 0.5], ["Au", "3j", 0.4997, 0.5003, 0], ["Au", "3k", 0.8349, 0.1651, 0.5]], "relaxed_in": "r²SCAN", "starting_structure": "a calculated one from the Alexandria database"}, "values": {"mean_charges_e": {"Mg": 1.65, "Ag": 0.3, "Au": -0.33}, "mean_basin_volumes_Å3": {"Mg": 5.7, "Ag": 15.0, "Au": 19.8}}, "ground_state": {"method": "r²SCAN", "program": "our DFT code", "energy_above_hull_meV_per_atom": 12, "magnetic_order": "none"}, "run_times": {"this_property": ["Our DFT code, r²SCAN single point with Bader charges (8 atoms, 891 k-points): 40 s on 4 vCPUs (AMD EPYC)."]}}